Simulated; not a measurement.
{"molecule": "ScI2", "what": "How scandium diiodide ionises, takes up an electron and breaks into ions, in the gas", "formula": "I2Sc", "about": "Each species is calculated as one molecule in vacuum, in its lowest form found. Molecules are chosen to fill series, and some have never been made.", "series": ["The ions of MI2, in the gas", "The ions of ScX2, in the gas", "The ions of ScIₙ, in the gas", "Ions by the loss of I from MI2, in the gas", "Ions by the loss of X from ScX2, in the gas", "Ions by the loss of I from ScIₙ, in the gas"], "method": {"program": "PySCF 2.15.1, with density fitting. Our own code converges most of its orbitals, by direct minimisation, moves the atoms, and does some of its sums in a faster order.", "structures": "Relaxed in ωB97X-D3(BJ) and def2-TZVP (def2-SVP on C and H past 12 atoms), with core potentials beyond Kr, and with diffuse s and p functions for an anion. Differences of its forces gave the harmonic vibrations. Hirshfeld's charges and spins rest on spherical, spin-restricted Hartree–Fock atoms in their ground configurations, with fractional fillings.", "search": "A neutral's shapes, conformers and spins were searched with the learned potential OrbMol-v2, and then with DFT. Each ion was relaxed in its likely spins, first in def2-SVP, from the neutral's structure, from forms that the potential proposed and, with up to 8 atoms, from stretched and bent ones. It's the lowest form that any start reached, even if its bonds changed. Other isomers weren't searched for, and may lie lower.", "energies": "Differences of single points on those structures, with all electrons and scalar relativity (X2C), in x2c-TZVPPall with diffuse s, p and d functions (on H, x2c-TZVPall with a diffuse s). Each electronic state is the lowest found in ωB97X-D3(BJ), and the other methods start from it. Open shells are unrestricted, and so is a singlet where that was found to lower it. The main method is ωB97M-V, whose VV10 term is added after convergence, and B2GP-PLYP is a double hybrid. Each species has the spin that is lowest in ωB97M-V, unless all three other functionals put another lower. PBE0, and r²SCAN more so, tend to spread a hole or an extra electron too widely, which makes such ions too stable. An anion counts only if it holds its electron, in ωB97M-V and at its own structure, since the energy of one that doesn't depends on the basis.", "CCSD(T)": "On BHandHLYP's determinant of the same state, in x2c-QZVPPall with diffuse s to f functions (on H, x2c-TZVPPall with diffuse s and p). The empty orbitals are cut to the natural ones with fillings over about 10⁻⁴, and MP2 adds the rest. The valence is correlated, with the outer core of groups 1 to 12 and the filled d shell of groups 13 and 14. It isn't extrapolated to a complete basis.", "shared_terms": "Every method's value includes the same spin–orbit shift, from two-component X2C with Boettger's screening, in a split-valence basis, with 30% exact and 70% non-collinear Slater exchange, whose spin part is scaled where a transition metal's spin would otherwise change. In tests that scaling itself lowered a state by up to 0.14 eV (2% of an ionisation energy), and which states had it isn't recorded. The shift can also miss much of a degenerate level's lowering, which matters most in small radicals of heavy metals. Adiabatic values and thresholds are for 0 K, with the same unscaled zero-point energies. Vertical ones have none. An affinity is positive where the anion lies below the neutral.", "neutrals_whose_search_was_refined_in_PBE0-D3(BJ)_in_dft": ["ScI2", "ScI"]}, "checks_against_measurements": ["On 24 measured vertical ionisation energies of transition metals' compounds (d⁰ and d¹⁰ halides and oxides, metallocenes and two carbonyls), ωB97M-V is off by a mean of 0.22 eV (2.3%), which passes the limit of 5% that was set beforehand, as do its trends. It had no case like this one, so this counts as unchecked.", "On 23 measured adiabatic ionisation energies of transition metals' compounds (small oxides, carbonyls, Cp compounds and three monofluorides), ωB97M-V is off by a mean of 0.22 eV (2.9%), which passes the limit of 5% that was set beforehand, as do its trends. It had no case like this one, so this counts as unchecked.", "On 36 measured adiabatic electron affinities of transition metals' compounds (mostly oxides and carbonyls, with only two halides), ωB97M-V is off by a mean of 0.20 eV (9.8%), which passes the limit of 12% that was set beforehand, as do its trends. It had no case like this one, so this counts as unchecked.", "On 14 measured vertical detachment energies (two thirds of them of metal halides' closed-shell anions), ωB97M-V is off by a mean of 0.13 eV (2.7%), but that is too few to judge. It gave no value for 1 more. Its mean signed error is -2.0%, and its largest is 0.22 eV. Its differences between related molecules are 17% off, and 5 of the 5 that are clearly not zero have the right sign. The other methods' mean errors are PBE0-D3(BJ) 11.1% on 14, r²SCAN-D4 15.0% on 14, B2GP-PLYP-D3(BJ) 5.4% on 14, CCSD(T) 1.2% on 14.", "On 16 measured thresholds of dissociative ionisation (of halomethanes, three hydrides and three carbonyls), ωB97M-V is off by a mean of 0.25 eV (2.1%), which passes the limit of 3% that was set beforehand, as do its trends. It had no case like this one, so this counts as unchecked.", "Vertical affinities and the other thresholds have no check of their own."], "check_of_the_search": "120 of these molecules, of up to 25 atoms, were drawn at random and calculated again from other starts, with twice the search. Of 63 main-group ones, 59 kept their ionisation energies and adiabatic affinity within 0.05 eV (about 0.5% of an ionisation energy), and in 1 a value changed by over 0.2 eV or only one search found the ion. Of 57 with a transition metal, 54 kept their ionisation energies and adiabatic affinity within 0.05 eV (about 0.5% of an ionisation energy), and in none a value changed by over 0.2 eV or only one search found the ion.", "check_in_a_second_code": "Psi4 1.11 repeated ωB97M-V's single points for 56 small molecules drawn at random, from its own first guess and with no search for the electronic state. Of 99 adiabatic ionisation energies and affinities, 88 agree within 0.02 eV (about 0.2% of an ionisation energy, or 1% of an affinity), and 9 differ by over 0.1 eV. In 8 of those Psi4's total energies are the higher, as they would be if it stopped in a higher state. The median difference is 0.3 meV. ", "doubts": ["ωB97X-D3(BJ)'s bonds from iodine to heavy atoms are often 1 to 2% shorter than PBE0-D3(BJ)'s, and probably too short and stiff. We estimate that this lowers every method's vertical affinity and detachment energy by about 0.05 eV for each iodine, and by up to 0.3 eV (10 to 17%) in SnI4.", "Some of these results are doubtful; see the notes after them."], "ionisation": {"vertical_ionisation_energy": {"eV": {"ωB97M-V": 7.59, "PBE0-D3(BJ)": 7.32, "r²SCAN-D4": 7.06, "B2GP-PLYP-D3(BJ)": 7.22, "CCSD(T)": 7.19}, "agreement": "They agree on its sign, and span 0.53 eV (7% of ωB97M-V's).", "of_which_eV": {"spin–orbit": -0.03}}, "adiabatic_ionisation_energy": {"eV": {"ωB97M-V": 7.21, "PBE0-D3(BJ)": 6.95, "r²SCAN-D4": 6.7, "B2GP-PLYP-D3(BJ)": 6.87, "CCSD(T)": 6.84}, "agreement": "They agree on its sign, and span 0.51 eV (7% of ωB97M-V's).", "of_which_eV": {"zero-point": 0.01, "spin–orbit": -0.02}}, "the_ion's_relaxation_from_the_neutral's_structure_in_ωB97M-V_eV": -0.38, "the_orbital_that_is_emptied_in_ωB97M-V": {"percent_on": {"Sc 3d": 71, "beyond the free atoms' filled and partly filled shells": 29}, "rms_radius_Å": 1.1, "without_that_electron_it_is_a": "singlet"}}, "attachment": {"vertical_electron_affinity": {"eV": {"ωB97M-V": 1.68, "PBE0-D3(BJ)": 1.61, "r²SCAN-D4": 1.72, "B2GP-PLYP-D3(BJ)": 1.62, "CCSD(T)": 1.8}, "agreement": "They agree on its sign, and span 0.19 eV (11% of ωB97M-V's).", "of_which_eV": {"spin–orbit": -0.01}}, "adiabatic_electron_affinity": {"eV": {"ωB97M-V": 1.7, "PBE0-D3(BJ)": 1.63, "r²SCAN-D4": 1.75, "B2GP-PLYP-D3(BJ)": 1.63, "CCSD(T)": 1.81}, "agreement": "They agree on its sign, and span 0.18 eV (11% of ωB97M-V's).", "of_which_eV": {"zero-point": 0.0, "spin–orbit": -0.01}}, "anion's_vertical_detachment_energy": {"eV": {"ωB97M-V": 1.69, "PBE0-D3(BJ)": 1.62, "r²SCAN-D4": 1.74, "B2GP-PLYP-D3(BJ)": 1.62, "CCSD(T)": 1.79}, "agreement": "They agree on its sign, and span 0.17 eV (10% of ωB97M-V's).", "of_which_eV": {"spin–orbit": -0.01}}, "the_ion's_relaxation_from_the_neutral's_structure_in_ωB97M-V_eV": -0.02, "the_extra_electron's_orbital_in_the_relaxed_anion_in_ωB97M-V": {"percent_on": {"Sc 4s": 46, "Sc 3d": 43, "beyond the free atoms' filled and partly filled shells": 11}, "rms_radius_Å": 1.9, "note": "One of the two states is a broken-symmetry singlet, which can make this orbital too local.", "without_that_electron_it_is_a": "doublet"}}, "breaking": {"a_threshold_is": "The least energy that an electron has to bring, for two parts at rest in their lowest forms. An ion can appear later than that, since no barrier or rate of breaking is calculated, and attachment happens only at the molecule's resonances, which aren't calculated either. A negative threshold means that the step gives out energy. To break a bond into neutrals or an ion pair, an electron usually has to excite the molecule first, which can take several eV more than the energy given. Only the breaks that are listed were calculated, and another, such as one within a ligand or the loss of H2 or HX, may need less.", "breaks": [{"parts": [{"species": "ScI", "name": "scandium monoiodide", "spins": {"ScI": "triplet", "ScI⁺": "doublet", "ScI⁻": "doublet"}, "in_ωB97M-V_eV": {"adiabatic ionisation energy": 6.34, "adiabatic electron affinity": 1.35}}, {"species": "I", "name": "iodine atom", "spins": {"I": "doublet", "I⁺": "triplet", "I⁻": "singlet"}, "in_ωB97M-V_eV": {"adiabatic ionisation energy": 10.32, "adiabatic electron affinity": 2.92}}], "thresholds": [{"bond dissociation energy at 0 K": "ScI2 → ScI + I", "eV": {"ωB97M-V": 3.66, "PBE0-D3(BJ)": 3.62, "r²SCAN-D4": 3.53, "B2GP-PLYP-D3(BJ)": 3.72, "CCSD(T)": 3.64}, "agreement": "They agree on its sign, and span 0.19 eV (5% of ωB97M-V's).", "of_which_eV": {"zero-point": -0.02, "spin–orbit": -0.29}}, {"dissociative ionisation": "e⁻ + ScI2 → ScI⁺ + I + 2 e⁻", "eV": {"ωB97M-V": 10.0, "PBE0-D3(BJ)": 10.06, "r²SCAN-D4": 9.98, "B2GP-PLYP-D3(BJ)": 10.13, "CCSD(T)": 10.09}, "agreement": "They agree on its sign, and span 0.15 eV (2% of ωB97M-V's).", "of_which_eV": {"zero-point": -0.01, "spin–orbit": -0.3}, "dissociation_energy_of_ScI2⁺_into_these_in_ωB97M-V_eV": 2.79}, {"dissociative ionisation": "e⁻ + ScI2 → ScI + I⁺ + 2 e⁻", "eV": {"ωB97M-V": 13.98, "PBE0-D3(BJ)": 13.98, "r²SCAN-D4": 13.91, "B2GP-PLYP-D3(BJ)": 13.99, "CCSD(T)": 13.9}, "agreement": "They agree on its sign, and span 0.09 eV (1% of ωB97M-V's).", "of_which_eV": {"zero-point": -0.02, "spin–orbit": -0.5}, "dissociation_energy_of_ScI2⁺_into_these_in_ωB97M-V_eV": 6.77}, {"dissociative attachment": "e⁻ + ScI2 → ScI⁻ + I", "eV": {"ωB97M-V": 2.31, "PBE0-D3(BJ)": 2.43, "r²SCAN-D4": 2.43, "B2GP-PLYP-D3(BJ)": 2.43, "CCSD(T)": 2.16}, "agreement": "They agree on its sign, and span 0.27 eV (12% of ωB97M-V's).", "of_which_eV": {"zero-point": -0.02, "spin–orbit": -0.28}, "dissociation_energy_of_ScI2⁻_into_these_in_ωB97M-V_eV": 4.02}, {"dissociative attachment": "e⁻ + ScI2 → ScI + I⁻", "eV": {"ωB97M-V": 0.73, "PBE0-D3(BJ)": 0.65, "r²SCAN-D4": 0.52, "B2GP-PLYP-D3(BJ)": 0.81, "CCSD(T)": 0.7}, "agreement": "They agree on its sign, and span 0.29 eV (40% of ωB97M-V's).", "of_which_eV": {"zero-point": -0.02, "spin–orbit": 0.02}, "dissociation_energy_of_ScI2⁻_into_these_in_ωB97M-V_eV": 2.44}, {"ion pair": "e⁻ + ScI2 → ScI⁺ + I⁻ + e⁻", "eV": {"ωB97M-V": 7.08, "PBE0-D3(BJ)": 7.09, "r²SCAN-D4": 6.97, "B2GP-PLYP-D3(BJ)": 7.21, "CCSD(T)": 7.15}, "agreement": "They agree on its sign, and span 0.24 eV (3% of ωB97M-V's).", "of_which_eV": {"zero-point": -0.01, "spin–orbit": 0.01}}]}], "notes": ["In ωB97M-V the lowest dissociative ionisation here is e⁻ + ScI2 → ScI⁺ + I + 2 e⁻, at 10.00 eV. It's the lowest in the other methods too.", "In ωB97M-V the lowest dissociative attachment here is e⁻ + ScI2 → ScI + I⁻, at 0.73 eV. It's the lowest in the other methods too."]}, "structures": [{"species": "ScI2", "spin": "doublet", "⟨S²⟩_in_ωB97M-V": 0.75, "in_ωB97X-D3(BJ)": {"parts": [{"part": "Sc", "count": 1, "Hirshfeld_charge_e": 0.53, "Hirshfeld_spin": 0.98}, {"part": "I", "count": 2, "distances_Å": {"Sc–I": 2.688}, "Hirshfeld_charge_e": -0.26, "Hirshfeld_spin": 0.01}], "angles_degrees": {"I–Sc–I": [178]}, "zero_point_energy_eV": 0.034, "harmonic_wavenumbers_cm⁻¹": "28 31 145 349", "atoms_Å": "Sc 0.000 0.000 0.000; I 2.494 -0.245 0.972; I -2.505 0.300 -0.929"}}, {"species": "ScI2⁺", "spin": "singlet", "spins_relaxed": ["singlet", "triplet"], "starts_relaxed": {"by the learned potential": 20, "by DFT": 7}, "in_ωB97X-D3(BJ)": {"parts": [{"part": "Sc", "count": 1, "Hirshfeld_charge_e": 0.9}, {"part": "I", "count": 2, "distances_Å": {"Sc–I": 2.515}, "Hirshfeld_charge_e": 0.05}], "angles_degrees": {"I–Sc–I": [117]}, "zero_point_energy_eV": 0.047, "harmonic_wavenumbers_cm⁻¹": "51 306 394", "atoms_Å": "Sc 0.000 0.000 0.000; I 1.517 -1.006 1.736; I -2.442 -0.581 0.163"}}, {"species": "ScI2⁻", "spin": "singlet", "⟨S²⟩_in_ωB97M-V": 0.23, "spins_relaxed": ["singlet", "triplet"], "electronic_energies_of_other_low_spins_over_this_one_eV": {"triplet": {"ωB97M-V": 0.29, "PBE0-D3(BJ)": 0.06, "r²SCAN-D4": 0.01, "B2GP-PLYP-D3(BJ)": 0.19}}, "starts_relaxed": {"by the learned potential": 32, "by DFT": 12}, "in_ωB97X-D3(BJ)": {"parts": [{"part": "Sc", "count": 1, "Hirshfeld_charge_e": -0.17, "Hirshfeld_spin": 0.0}, {"part": "I", "count": 2, "distances_Å": {"Sc–I": 2.715}, "Hirshfeld_charge_e": -0.41, "Hirshfeld_spin": 0.0}], "angles_degrees": {"I–Sc–I": [180]}, "zero_point_energy_eV": 0.031, "harmonic_wavenumbers_cm⁻¹": "40 40 120 296", "atoms_Å": "Sc 0.000 0.000 0.000; I 2.484 0.974 -0.505; I -2.483 -0.975 0.505"}}], "notes_on_the_results": {"doubts": ["ωB97M-V is 0.40 eV from CCSD(T) for the vertical ionisation energy (and over 0.35 eV for the adiabatic ionisation energy), so the main value is unsure.", "The spin–orbit shift, which is only rough for a transition metal's ions, is 0.50 eV for e⁻ + ScI2 → ScI + I⁺ + 2 e⁻.", "In ωB97M-V, ScI2⁻ is a mixture of spins (⟨S²⟩ is 0.23, against 0.00 for a pure singlet), and no energy is corrected for that.", "The methods disagree on the spin of ScI: the singlet is lower in ωB97M-V, by up to 0.03 eV. The relaxed ScI is taken as the triplet in every method.", "In r²SCAN-D4, ScI⁺ slid away from the electronic state that it started in.", "In ωB97M-V, ScI2⁻ at the neutral's structure is a mixture of spins (⟨S²⟩ is 0.19, against 0.00 for a pure singlet), and no energy is corrected for that.", "The lowest state of ScI2⁻ at the neutral's structure differs from the neutral's by more than one electron's orbital, so a spectrum's first strong band may be another's.", "The lowest state of ScI2 at the anion's structure differs from the anion's by more than one electron's orbital, so a spectrum's first strong band may be another's."]}, "run_times": ["ωB97X-D3(BJ) relaxations of a neutral species, with its vibrations, and its single points in four functionals and with spin–orbit coupling, and its ions at that structure, its Hartree–Fock orbitals and its dipole in small fields, in PySCF, 3 runs (1 to 3 atoms): 43 to 1,069 s each on 4 vCPUs (AMD EPYC).", "CCSD(T) in a quadruple-zeta basis, in PySCF, 3 runs (3 atoms): 103 to 461 s each on 8 vCPUs (AMD EPYC).", "search over the ions' shapes, conformers and spins, with the learned potential OrbMol-v2 (3 atoms): 22 s on 4 vCPUs (AMD EPYC).", "ωB97X-D3(BJ) relaxations of a cation, with its vibrations, and its single points in four functionals and with spin–orbit coupling, in PySCF, 3 runs (1 to 3 atoms): 61 to 368 s each on 4 vCPUs (AMD EPYC, Intel Xeon).", "ωB97X-D3(BJ) relaxations of an anion, with its vibrations, and its single points in four functionals and with spin–orbit coupling, in PySCF, 3 runs (1 to 3 atoms): 39 to 487 s each on 4 vCPUs (AMD EPYC, Intel Xeon).", "CCSD(T) in a quadruple-zeta basis, in PySCF, 6 runs (1 to 2 atoms): 11 to 190 s each on 4 vCPUs (AMD EPYC).", "a repeat of two charges' ωB97M-V single points, for the orbital between them, in PySCF, 2 runs (3 atoms): 78 to 87 s each on 4 vCPUs (AMD EPYC)."]}